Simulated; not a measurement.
{"formula": "V5W2Cr2", "space_group": "P-1", "property": "magnetic moments under pressure", "method": {"name": "r²SCAN, from cells of slightly less and more volume with the shape and atoms relaxed, at 0 K", "program": "dft", "known_error": "In our tests of r²SCAN on three strongly magnetic metals, the net moment's fall with pressure was within 12% of the measured one in two of them, but three times too small in YFe₂, and in 29 crystals whose d ln m/d ln V was 1 or more, another meta-GGA found no magnetic order in half, and typically differed by a factor of two in the rest."}, "notes": ["The values leave out spin–orbit coupling.", "The remaining notes are on the crystal's structure and ground state.", "r²SCAN puts the magnetic metals Cr, Fe and Co too low in energy beside many of their compounds, so one that has been made can seem unstable, most of all where that element is among its competing phases.", "r²SCAN can give a metal moments that are too large, or that the real one lacks, and can choose the wrong order."], "values": {"log_moment_slope_with_log_volume": 6.2, "hydrostatic_bulk_modulus_GPa": 168}, "structure": {"cell": {"a": 2.639, "b": 6.548, "c": 7.316, "alpha": 100.55, "beta": 89.84, "gamma": 97.43}, "sites": [["V", "1a", 0, 0, 0], ["V", "2i", 0.1087, 0.3342, 0.5506], ["V", "2i", 0.4448, 0.3295, 0.227], ["W", "2i", 0.224, 0.6717, 0.1158], ["Cr", "2i", 0.3356, 0.9959, 0.6594]], "relaxed_in": "r²SCAN", "starting_structure": "a calculated one from the Alexandria database"}, "ground_state": {"method": "r²SCAN", "program": "dft", "energy_above_hull_meV_per_atom": 57, "magnetic_order": "antiferromagnetic"}, "notes_on_the_results": {"notes": ["With 2% less and more volume (steps of 0.02 in ln V), and the shape and atoms relaxed, in the same magnetic order, the pressure changes by +3.49 and −3.22 GPa, which is a bulk modulus of 168 GPa. Each 1% of volume changes a by 0.19%, b by 0.43% and c by 0.37%, and the angles too.", "The integral of the spin density's size, which is 0.83 μB per atom, changes by −13.08% when squeezed and by +11.72% when stretched, so d ln m/d ln V is 6.20."]}, "run_times": {"this_property": ["r²SCAN relaxation in a fixed cell, 11 runs (18 atoms, 392 k-points, spin-polarised): from 2.8 min to 6.6 min (both of those: 4 steps) on 16 vCPUs (Intel Xeon), summing to 44 min."]}}